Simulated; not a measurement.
{"formula": "ErPdSb", "space_group": "F-43m", "property": "relaxed structure and ground state", "method": {"name": "PBEsol", "program": "our DFT code", "in_general": "The crystal is relaxed with density functional theory in our DFT code, a plane-wave PAW code, using PBEsol, a GGA functional, with spin. DFT starts from a learned potential's guess (PET-MAD or PET-OMat) where that lies near the starting structure, and from the starting structure too where the guess goes far. A few collinear magnetic orders are tried wherever a moment survives, and the relaxation keeps the starting symmetry unless such an order lowers it. All this is at 0 K, for perfectly ordered crystals, without zero-point energy, spin–orbit coupling, a Hubbard U or long-range dispersion forces.", "caveats": ["Holding 4f in the core can leave false steps in formation energy against La and Lu, which keep it in the valence. We haven't measured them in PBEsol. A frozen 4f shell overstates the lanthanides' contraction. In our r²SCAN tests against measured cells, insulators' volumes were typically 2% too large with Pr or Nd and 1 to 2% too small with Dy to Tm, against 0.5% too large with Y, La or Lu.", "Our PAW files hold the 4f electrons of Er in the core, as those of a trivalent ion, so its 4f moments and levels are left out unless a method treats that shell by name."]}, "notes": ["Er is calculated as trivalent, with its 4f electrons held in the core, so their moment and levels are left out. Its PAW file is pslibrary's, regenerated by Quantum ESPRESSO 7.5's atomic code with an added f projector that was set by agreement with VASP.", "Holding 4f in the core can leave false steps in formation energy against La and Lu, which keep it in the valence. We haven't measured them in PBEsol. A frozen 4f shell overstates the lanthanides' contraction. In our r²SCAN tests against measured cells, insulators' volumes were typically 2% too large with Pr or Nd and 1 to 2% too small with Dy to Tm, against 0.5% too large with Y, La or Lu."], "structure": {"cell": {"a": 6.463}, "sites": [["Er", "4a", 0, 0, 0], ["Pd", "4c", 0.25, 0.25, 0.25], ["Sb", "4b", 0.5, 0.5, 0.5]], "relaxed_in": "PBEsol", "starting_structure": "a calculated one from the Materials Project", "before_relaxation": {"space_group": "F-43m", "cell": {"a": 6.524}, "sites": [["Er", "4a", 0, 0, 0], ["Pd", "4c", 0.25, 0.25, 0.25], ["Sb", "4b", 0.5, 0.5, 0.5]]}}, "values": {"volume_Å3_per_atom": 22.5, "density_g_per_cm3": 9.73, "formation_energy_eV_per_atom": -1.149, "band_gap_eV": 0.22, "least_direct_gap_eV": 0.95, "magnetic_order_without_4f_moments": "none"}, "notes_on_the_results": {"notes": ["Relaxed ErPdSb: space group F-43m, 3 atoms in the primitive cell, 22.50 Å³ per atom, 9.73 g/cm³", "Neighbours: Er has 4 Pd at 2.80 Å and 6 Sb at 3.23 Å. Pd has 4 Sb at 2.80 Å and 4 Er at 2.80 Å. Sb has 4 Pd at 2.80 Å and 6 Er at 3.23 Å.", "Formation energy: −1.149 eV per atom, from hcp Er (space group P6_3/mmc), fcc Pd (space group Fm-3m) and rhombohedral Sb (space group R-3m).", "Magnetism: no moments survive from a start with parallel spins. Er's 4f moment is left out, since its 4f electrons are held in the core.", "Band gap (PBEsol): 0.22 eV, indirect, from Γ to X. The least direct gap is 0.95 eV, at a point near k = (0.07, 0.05, 0). Here k is in the reciprocal axes of the conventional cell."]}, "run_times": {"this_calculation": ["Our DFT code, PBEsol single point, 4 runs (3 atoms): from 2 s (6×6×6 k-mesh, light settings) to 4 s (5×5×5 k-mesh, spin-polarised) on 4 vCPUs (Intel Xeon), summing to 12 s.", "Our DFT code, PBEsol relaxation (3 atoms, 7×7×7 k-mesh, 5 steps): 13 s on 4 vCPUs (Intel Xeon).", "Our DFT code, PBEsol single point with band energies, 4 runs (3 atoms, 7×7×7 k-mesh): from 3 s (bands at 15 k-points) to 5 s (bands at 72 k-points) on 4 vCPUs (Intel Xeon), summing to 16 s.", "Together these used 2.7 vCPU-minutes."]}}